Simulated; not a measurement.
{"formula": "SrCu4F12", "space_group": "Im-3", "property": "plasma frequency and Fermi velocity", "method": {"name": "r²SCAN", "program": "The DFT code and BoltzTraP2 26.3.1", "known_error": "In our tests on 28 metals, its plasma frequencies missed the measured ones by 13% in the median and were mostly too high, most of all in the magnets Fe and FeSn, at 1.7 and 2.6 times the measured."}, "notes": ["These are the figures of the magnetic order that is given, and can change much with that order.", "The remaining notes are on the crystal's structure and ground state.", "Without a U, r²SCAN can turn an insulating oxide or halide with moments into a metal.", "r²SCAN can give a metal moments that are too large, or that the real one lacks, and can choose the wrong order."], "caution": "Some of these results are doubtful; see the notes after them.", "structure": {"cell": {"a": 7.642}, "sites": [["Sr", "2a", 0, 0, 0], ["Cu", "8c", 0.25, 0.25, 0.25], ["F", "24g", 0, 0.215, 0.2648]], "relaxed_in": "r²SCAN", "starting_structure": "a calculated one from the Open Quantum Materials Database"}, "values": {"plasma_frequency_eV": null, "rms_fermi_velocity_1e5_m_per_s": null, "resistivity_times_mean_free_path_1e-16_ohm_m2": null}, "ground_state": {"method": "r²SCAN", "program": "dft", "energy_above_hull_meV_per_atom": 0, "magnetic_order": "antiferromagnetic"}, "notes_on_the_results": {"notes": ["The sums over the Fermi surface are at 300 K, without spin–orbit coupling, averaged over magnetic domains. The plasma frequency is Drude's, unscreened. All electrons are taken to have one mean free path λ, which isn't calculated. Correlations that make electrons heavier are left out. The figures below failed a check, so they are only a guide, and aren't given as values.", "The plasma frequency is 1.76 eV in all directions. The root-mean-square velocity is 4.07 × 10⁵ m/s. On their own k-mesh, these sums have 0.094 states per eV and atom at the Fermi level.", "The resistivity times λ is 72.0 × 10⁻¹⁶ Ω m² in all directions.", "These figures aren't settled: between the two densest k-meshes that were used, the lowest, the middle and the highest plasma frequency differ by 0.09, 0.09 and 0.23 eV, and their root mean square by 7%.", "These figures fail our check of the slopes at some points, where the interpolated ones are about 15% too shallow.", "The remaining notes are on the crystal's structure and ground state.", "In its magnetic order, a distortion strains the crystal by up to 2.5% and shifts atoms by up to 0.04 Å, which is averaged out in the structure that is given."]}, "run_times": {"this_property": ["r²SCAN single point with band energies, 54 runs (17 atoms, 500 k-points, spin-polarised): from 33 s (bands at 100 k-points) to 1.8 min (bands at 501 k-points) on 16 vCPUs, summing to 59 min.", "BoltzTraP2, band interpolation and Boltzmann transport, 4 runs (17 atoms, 8 bands): from 3 s (100 irreducible k-points) to 18 s (2,112 irreducible k-points) on 4 vCPUs (AMD EPYC), summing to 30 s.", "BoltzTraP2, band interpolation and Boltzmann transport, 2 runs (17 atoms, 8 bands): 84 s (6,014 irreducible k-points) and 12 min (14,100 irreducible k-points) on 32 vCPUs.", "Together these used 23 vCPU-hours."]}}